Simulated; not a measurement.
{"formula": "Y2NiZnSi2", "space_group": "Pmm2", "property": "band gap", "method": {"name": "HSE06, without phonons or spin–orbit coupling", "program": "dft", "known_error": "In our tests HSE06 closed several narrow gaps, of up to 0.3 eV, and an optical one of 0.75 eV. A zero can also be false where the real crystal has a lower symmetry."}, "values": {"band_gap_eV": 0.0}, "structure": {"cell": {"a": 4.075, "b": 4, "c": 6.975}, "sites": [["Y", "1a", 0, 0, 0], ["Y", "1b", 0, 0.5, 0.4826], ["Ni", "1c", 0.5, 0, 0.3197], ["Zn", "1d", 0.5, 0.5, 0.825], ["Si", "1c", 0.5, 0, 0.6429], ["Si", "1d", 0.5, 0.5, 0.1663]], "relaxed_in": "r²SCAN", "starting_structure": "a calculated one, made by putting other elements into a structure from the Materials Project or the Crystallography Open Database and relaxing it with the learned potential PET-OMat"}, "ground_state": {"method": "r²SCAN", "program": "dft", "energy_above_hull_meV_per_atom": 7, "band_gap_eV": 0.0, "magnetic_order": "none"}, "run_times": {"this_property": ["HSE06 single point with band energies (6 atoms, 128 k-points, bands at 5 k-points): 1.7 min on 16 vCPUs (AMD EPYC)."]}}